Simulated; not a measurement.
{"step": "Hf(NH)* → HfN* + H*", "face": "HfN(100)", "about": "Part of a network of reactions for the thermal atomic layer deposition of HfN on itself. The slab was cut from the crystal at rev-vdW-DF2's lattice (a = 4.529 Å), and is 6.9 Å thick, with its lowest 50% of atoms held and Hf and N outermost. In rev-vdW-DF2 it had the lowest surface energy of 6 endings with the film's own formula, of 6 low-index faces that aren't polar, each in its smallest cell. In rev-vdW-DF2's tests of this slab with Cl, CO and an adatom, a finer k-mesh than the energies' moved an energy of adsorption by up to 0.02 eV (1.1%), a wider cell (where the site was the same) by 0.01 eV (0.6%), and more held layers by 0.07 eV (3.0%), where the percentages are of those energies' mean size. Its low work function can bring the program's warning of density in the vacuum, but 7.5 Å more vacuum moved the energies of NH₃, NH₂ and Br by at most 0.001 eV (0.1% of their binding). Vibrations are taken on a rigid slab, so by the reduced mass the stretch of a bond to one of its N, other than H's, can be a quarter or more too low.", "method": "Plane-wave PAW DFT in our DFT code. rev-vdW-DF2 made the structures and vibrations, from starts that learned potentials proposed, and r²SCAN+rVV10, optB88-vdW and RPBE are single points on those structures. optB88-vdW is close kin to rev-vdW-DF2, so their agreement shows little, and RPBE has no dispersion, so it binds large fragments too weakly. A star marks what is adsorbed. Each fragment is alone in its cell on a clean face, where a film that grows is crowded and rough. Energies are electronic, with no zero-point energy unless they say so. The slab is Hf40N40, with its lowest 40 atoms held, in a cell of 1.03 nm² by 22.5 Å, with a dipole correction. Its k-mesh is 2×2 shifted for structures and 3×3 for energies, which are extrapolated from a Gaussian smearing of 0.2 eV. Each energy had a search for lower electronic states. rev-vdW-DF2's also tested for a magnet, and the other methods have spin only where it found one. Wavenumbers are with the slab held still, so by the reduced mass the stretch of a bond to one of its atoms is too low, by up to about half where that atom is much the lighter. Reactants and products are each at their lowest found, and apart, from runs that aren't among those timed here. Atoms count as bonded within 1.22 times the sum of their covalent radii plus 0.1 Å, and hollows of different stacking aren't told apart.", "search": "The learned potential PET-MAD began 18 scans and 40 guesses with the bonds half made, and refined the lowest, which it also tried at 24 other places. Another learned potential climbed from 32 copies of the lowest tops. DFT tried 1 of the lowest paths, and a lower one may exist. Moves between sites and conformers are taken to be faster than the step. One calculator jumped between all these structures, which is the likely cause of any warning on its trajectory's energy.", "known_errors": ["Against 15 barriers of small molecules on Ru, Rh, Ir and NiAl, derived from measurements (three are those of functionals that match molecular beams, one of them RPBE), the mean absolute error was 0.41 eV (46% of the mean size) in rev-vdW-DF2, 0.50 (55%) in r²SCAN+rVV10, 0.35 (39%) in optB88-vdW and 0.16 (18%) in RPBE. On average rev-vdW-DF2 put the 7 from the gas 0.56 eV (77%) too low, the 5 splittings on the surface 0.29 eV (31%) too low and the 3 recombinations 0.28 eV (22%) too high. In rev-vdW-DF2, 29 differences between them of over 0.2 eV (0.87 on average) were 58% off, and 86% had the right sign. So rev-vdW-DF2 missed our pass mark (0.2 eV and 25%, with differences under 50% off and 85% right in sign). RPBE met it. Trends between faces are barely tested. No measured case had a halogen, a precursor or a large ligand, or was on Mo or a silicide.", "In all 26 whole reactions that were checked against tabulated enthalpies (of metal halides, carbonyls and RuO₄), all four methods put the way from the gaseous precursor to the film too far uphill, by a mean 1.6 to 1.9 eV a molecule (47% to 57% of the mean size). Their spread doesn't show this error, and how it's shared among the steps is unknown.", "A random 162 steps were searched again on PET-MAD alone, about three times as hard and from another seed. In rev-vdW-DF2 its top was over 0.1 eV lower (about 14% of a typical barrier) in 24, and that much higher in 11. Only 10 of the lower ones were converged saddles that lead to the products, and those were at most 0.5 eV lower.", "As a test of the program alone, VASP made r²SCAN+rVV10 single points on the same structures for 1099 steps of smaller fragments without spin. Its barriers differed from our DFT code's by a mean 0.004 eV (0.6% of their mean size), and by at most 0.03."], "outcome": "The top is a saddle that was converged on DFT's forces, with a negative curvature along its mode. DFT relaxations from its two sides gave the structures before and after it. Those could stop at 0.05 eV/Å, so either may be a shelf and no true minimum.", "top_above_the_reactants_eV": {"rev-vdW-DF2": 0.93, "r²SCAN+rVV10": 0.88, "optB88-vdW": 0.95, "RPBE": 0.94, "range": "0.07 eV, 8% of their mean size (0.07 eV without RPBE)"}, "reaction_energy_eV": {"rev-vdW-DF2": 0.05, "r²SCAN+rVV10": -0.17, "optB88-vdW": -0.09, "RPBE": -0.1, "range": "0.22 eV, 215% of their mean size (0.22 eV without RPBE)", "signs": "differ"}, "rates": {"about": "By transition-state theory, at kT/h over the highest in free energy of the top and the two sides, with no tunnelling, diffusion or count of equivalent paths. Where two fragments meet, a constant is per site, and is to be multiplied by both coverages. The adsorbate's atoms vibrate harmonically on a rigid slab, with imaginary modes and those under 50 cm⁻¹ raised to that, which understates the entropy of what is loosely bound.", "°C": [200, 300, 400], "forward": {"rev-vdW-DF2_zero_point_change_to_the_top_eV": -0.1, "rev-vdW-DF2_prefactor_over_the_top_at_300_°C_per_s": "1.9e+12", "log10_rate_constant_per_s": {"rev-vdW-DF2": [3.5, 5.0, 6.1], "r²SCAN+rVV10": [4.0, 5.4, 6.4], "optB88-vdW": [3.2, 4.8, 5.9], "RPBE": [3.4, 4.9, 6.0], "range": [0.8, 0.6, 0.5], "range_without_RPBE": [0.8, 0.6, 0.5]}}, "backward": {"rev-vdW-DF2_zero_point_change_to_the_top_eV": -0.01, "rev-vdW-DF2_prefactor_over_the_top_at_300_°C_per_s": "4.7e+12", "log10_rate_constant_per_s": {"rev-vdW-DF2": [3.4, 5.0, 6.2], "r²SCAN+rVV10": [1.6, 3.5, 4.9], "optB88-vdW": [1.7, 3.6, 5.0], "RPBE": [1.8, 3.7, 5.0], "range": [1.8, 1.5, 1.3], "range_without_RPBE": [1.8, 1.5, 1.3]}}}, "in_rev-vdW-DF2": {"apart": {"Hf(NH)*": "Hf to 4 Hf and 1 N; N to 1 Hf", "HfN*": "Hf to 4 Hf and 1 N; N to 1 Hf", "H*": "H to 1 Hf"}, "along_the_path": {"before": {"eV_against_the_top_on_the_structures_mesh": -0.91, "parting_N2–H3_Å": 1.02, "bonded": "Hf to 4 Hf and 1 N; N to 1 Hf"}, "top": {"eV_against_the_top_on_the_structures_mesh": 0.0, "parting_N2–H3_Å": 1.45, "bonded": "Hf to 4 Hf and 1 N; N to 1 Hf"}, "after": {"eV_against_the_top_on_the_structures_mesh": -1.42, "parting_N2–H3_Å": 2.91, "bonded": "Hf to 4 Hf and 1 N; N to 1 Hf; H to 1 Hf"}}, "at_the_top": {"bonds_to_the_slab_Å": {"Hf1–N(s)": [2.12], "Hf1–Hf(s)": [3.06, 3.12, 3.19, 3.22], "N2–Hf(s)": [2.1]}, "own_bonds_Å": {"Hf1–N2": 1.9, "Hf1–H3": 1.92}, "bader_charge_e": -0.41, "bader_charges_e": {"Hf1": 1.04, "N2": -1.29, "H3": -0.16}, "work_function_eV": {"clean": 2.87, "with_it": 3.23}, "d_band_centre_of_the_bonded_atoms_when_clean_eV": 1.44, "largest_move_of_a_slab_atom_Å": 0.25, "wavenumbers_cm-1": "1326i 74 99 151 221 497 695 751 1518", "structure_Å": "Hf1 0.00 0.00 2.09; N2 -0.61 -1.80 2.12; H3 0.82 -1.73 1.95; Hf(s) 1.01 2.15 -0.08; Hf(s) 2.06 -0.99 -0.03; Hf(s) -2.09 1.09 -0.05; Hf(s) -1.08 -2.06 0.10; N(s) -0.02 0.04 -0.03"}}, "run_times": ["a search for a fragment's poses with the learned potential PET-MAD (83 atoms): 82 s on 16 vCPUs (AMD EPYC).", "a search for a step's saddles with the learned potential PET-MAD (83 atoms): 666 s on 16 vCPUs (AMD EPYC).", "rev-vdW-DF2 search for a saddle and its ends in our DFT code, with the learned potential PET-MAD choosing the steps (83 atoms): 603 s on 16 vCPUs (AMD EPYC).", "rev-vdW-DF2 relaxation of a slab in our DFT code (80 atoms): 41 s on 16 vCPUs (AMD EPYC).", "rev-vdW-DF2 single point on a slab in our DFT code, with a search for lower electronic states, 3 runs (80 to 83 atoms): 29 to 4,057 s each on 16 vCPUs (AMD EPYC, Intel Xeon).", "r²SCAN+rVV10 single point on a slab in our DFT code, with a search for lower electronic states, 2 runs (80 to 83 atoms): 399 to 511 s each on 16 vCPUs (Intel Xeon).", "optB88-vdW single point on a slab in our DFT code, with a search for lower electronic states, 2 runs (80 to 83 atoms): 66 to 164 s each on 16 vCPUs (AMD EPYC, Intel Xeon).", "RPBE single point on a slab in our DFT code, with a search for lower electronic states, 2 runs (80 to 83 atoms): 51 to 113 s each on 16 vCPUs (AMD EPYC, Intel Xeon).", "searches for saddles and their ends with a learned potential, and not DFT (83 atoms): 14 s on one shared H100.", "rev-vdW-DF2 force constants of an adsorbate by finite differences in our DFT code (83 atoms): 393 s on 16 vCPUs (Intel Xeon)."]}